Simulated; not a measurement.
{"material": "amorphous Si₄₅Al₃₂P₂₃ oxide", "nominal_atomic_percent": {"Al": 10.83, "O": 66.16, "P": 7.78, "Si": 15.23}, "how_its_cells_were_made": "The learned potential PET-MAD-S 1.6 cooled 6 melts of about 98 atoms (starting temperature 4000 to 4500 K) at 89 to 99 K/ps, with its pressure corrected to DFT's, to 45% of their starting temperature, and then to 300 K in a few ps. VASP, in r²SCAN+rVV10 without spin, then relaxed each glass's atoms and volume at 0 K. Springs kept the hot anions from pairing. So fast a quench leaves more disorder than a real glass has, and the composition may really crystallise or unmix.", "cell": "Number 3 of 6. One cell's values scatter about the glass's.", "atoms_in_the_cell": {"Al": 10, "O": 65, "P": 8, "Si": 15}, "structure": {"method": "A learned potential's quench, last relaxed in r²SCAN+rVV10 by our DFT code.", "cubic_cell_side_angstrom": 10.787, "positions_angstrom": {"Al": [[0.57, 1.04, 5.36], [3.68, 1.08, 0.61], [6.15, 10.21, 5.57], [9.02, 3.38, 5.92], [2.81, 7.37, 3.28], [9.26, 10.13, 1.78], [2.94, 4.22, 3.19], [6.37, 1.31, 9.81], [1.33, 9.52, 1.67], [9.37, 0.83, 9.77]], "O": [[3.92, 5.42, 10.0], [2.18, 8.65, 4.75], [8.22, 4.45, 1.34], [9.95, 7.25, 4.33], [6.77, 10.27, 7.19], [5.65, 3.5, 6.08], [9.91, 10.64, 0.3], [7.08, 6.78, 0.53], [3.85, 3.47, 8.55], [6.96, 4.46, 9.83], [1.72, 4.28, 9.63], [2.8, 5.45, 7.69], [1.16, 8.49, 0.31], [0.1, 4.0, 0.8], [3.85, 7.26, 0.64], [2.73, 4.49, 1.25], [3.72, 5.87, 2.77], [1.26, 9.99, 8.94], [8.01, 1.85, 9.92], [2.25, 2.12, 0.25], [7.53, 10.48, 4.51], [4.29, 9.91, 5.71], [6.44, 8.41, 5.43], [10.25, 5.01, 5.68], [3.57, 1.04, 2.42], [9.19, 7.26, 6.77], [7.62, 8.3, 8.54], [1.26, 6.84, 2.85], [3.5, 10.11, 0.21], [8.35, 2.02, 4.99], [0.97, 6.93, 6.41], [1.79, 2.77, 2.84], [10.18, 8.08, 9.13], [5.46, 4.91, 1.16], [2.93, 8.88, 2.31], [7.78, 4.53, 5.22], [10.59, 8.99, 2.48], [4.28, 7.73, 4.39], [8.1, 8.88, 1.82], [2.71, 1.14, 8.59], [1.08, 0.51, 6.9], [3.43, 7.82, 6.77], [5.43, 1.49, 8.26], [0.18, 1.46, 9.05], [6.68, 5.27, 7.4], [6.66, 10.29, 9.67], [8.61, 3.56, 7.62], [6.55, 7.08, 3.05], [9.96, 0.12, 4.99], [1.89, 7.51, 8.85], [3.65, 2.16, 6.35], [5.54, 1.22, 5.01], [5.16, 1.73, 0.15], [5.67, 5.83, 5.2], [4.19, 3.23, 4.1], [5.56, 8.91, 1.48], [1.19, 0.42, 2.11], [8.89, 10.46, 8.45], [9.81, 6.38, 1.79], [1.83, 4.72, 4.48], [8.8, 5.9, 8.9], [10.16, 4.21, 3.25], [8.96, 0.75, 2.82], [2.01, 0.88, 4.4], [0.02, 2.75, 5.37]], "P": [[3.5, 8.68, 5.46], [3.07, 4.68, 9.02], [2.16, 1.27, 2.93], [7.48, 9.88, 8.45], [6.5, 4.79, 5.95], [8.67, 0.66, 4.33], [1.25, 0.62, 8.39], [4.74, 2.44, 5.26]], "Si": [[10.28, 6.66, 5.78], [7.84, 4.65, 8.5], [6.95, 5.14, 0.54], [2.2, 6.95, 7.41], [6.86, 7.94, 1.66], [1.62, 3.57, 0.39], [5.92, 7.3, 4.48], [3.98, 1.96, 7.96], [0.86, 8.53, 9.58], [9.76, 4.74, 1.76], [10.55, 7.38, 2.83], [4.01, 8.83, 1.03], [4.0, 5.66, 1.01], [0.36, 4.15, 4.54], [8.96, 7.4, 8.37]]}}, "density": {"method": "The volume that VASP's r²SCAN+rVV10 gave after the learned potential's quench.", "known_error": "It was 4% from the measured density (root mean square) in 45 oxide glasses and dense films.", "g_per_cm3": 2.62}, "thermal_conductivity": {"method": "Calculated by the harmonic theory of Allen and Feldman, in r²SCAN+rVV10 without spin, by our plane-wave PAW DFT code. That relaxed the cell's atoms again at its volume, to 0.003 eV/Å, and found its force constants by perturbation theory, at 500 eV and Γ. They were interpolated to 4×4×4 wavevectors, with the long-ranged forces of the Born charges. A mode's diffusivity sums its couplings to the others by the heat flux, and we gave that sum's delta function a Gaussian's standard deviation of 1.6 meV, which is four spacings of the lower half of the modes. The modes have Bose–Einstein statistics, and the structure is frozen at every temperature. Anharmonicity, the long free paths of sound waves, any electrons' heat and a film's interfaces are left out.", "known_error": "It usually reads low, and it failed its check on films. For about 55 bulk oxide glasses at room temperature, it gave a median 0.8 of the measured value, and 0.65 to 1.1 for eight in ten. About a quarter of those were measured as diffusivities, which we multiplied by our own heat capacities. For 19 oxide and nitride films the median was 0.8 too, but that range was 0.5 to 1.6, and it predicted the changes between one laboratory's films no better than assuming none. In–Zn and In–Ga–Zn oxides read 0.45 to 0.75, and no oxide of Hf or Zr could be checked. Other temperatures are nearly unchecked, and the cold values can be much lower still, as Si₃N₄'s was at 100 K.", "at_300_k_w_per_m_k": 0.956, "along_x_y_and_z_at_300_k_w_per_m_k": [0.97, 0.96, 0.938], "by_temperature_w_per_m_k": {"100 K": 0.461, "150 K": 0.65, "200 K": 0.785, "250 K": 0.883, "300 K": 0.956, "400 K": 1.06, "500 K": 1.12, "600 K": 1.16}}, "dielectric_response": {"method": "Perturbation theory in r²SCAN+rVV10 by our DFT code, on a shifted 2×2×2 mesh, with the ions' part from the harmonic modes at Γ. One soft mode can dominate that part in a cell.", "known_error": "These weren't themselves checked against measurements. In 356 oxide cells both constants were a median 2% above those of a method in VASP, whose static constant erred by about 25% against measured oxides. That one was 1.6 to 1.8 times too high for five of nine films with much La or Zr, and only 0.4 to 0.6 of the four highest measured constants, those of Nb₂O₅, SrTa₂O₆, LaLuO₃ and a bismuth borate.", "electronic_dielectric_constant": 2.4, "static_dielectric_constant": 5.2, "mean_born_charges_e": {"Al": 2.8, "O": -1.64, "P": 3.54, "Si": 3.33}}, "run_times": ["r²SCAN+rVV10 relaxation, perturbation theory with a field and Allen–Feldman sums in our DFT code (98 atoms): 345 s on 16 vCPUs (AMD EPYC)."]}